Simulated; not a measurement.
{"formula": "BaZnSiO4", "space_group": "P6_3", "property": "orbital make-up of the electronic states", "method": {"name": "r²SCAN, with Löwdin's projections of the states", "program": "our DFT code", "known_error": "In our tests on 61 crystals, our DFT code and VASP agreed within 0.05 eV on a centre and 1 point on a share nine times in ten, but another choice of orbitals often changes a share by 10 to 60% of itself, and typically moves a centre by 0.1 eV, or by 0.3 for an early metal's d and 0.7 for a metal's p."}, "notes": ["Our DFT code projects the states on free atoms' orbitals, made orthogonal by Löwdin's method, and our own script averages over energy, so counts and shares are approximate.", "A shell's centre is the mean energy of the middle 80% of its filled states, over all its element's atoms, and its marks are the means around their 10% and 90% points. Its count includes its share of the bonds, so a formally empty shell has one too.", "What a shell has below the lowest energy that is counted, as in the 2s bands of N, O and F, is left out, so its count can be short.", "In our tests against measurement (in arXiv:1505.05245 and arXiv:2007.11150), r²SCAN put the d states of Zn and Cd 1.6 to 3.2 eV too high.", "Energies are from the valence-band top, and states are counted down to −12 eV, or −17 for Ba 5p and Zn 3d. A shell may have gaps between its marks, so its centre is a mean and needn't be a level. Weight in a distant band can pull a mark far out, and the centre too.", "The shares of the highest filled and the lowest empty state are means over any states that are degenerate with them. Those within 0.3 eV can differ, since a flatter band nearby can outweigh that state.", "The empty d shell of Ba is projected on for the shares, and not for the counts.", "The d shell of Ba is wide enough to take in part of the neighbours' states, so its weight in the filled states can be too high.", "These states are calculated without spin–orbit coupling, which would split Ba 5p.", "The remaining notes are on the crystal's structure and ground state.", "The gap in r²SCAN is typically 20 to 30% too narrow, by our tests."], "caution": "Some of these results are doubtful; see the notes after them.", "values": {"filled_shells": {"Ba 5p": {"electrons_per_atom": 5.9, "centre_eV": -10.4, "lower_mark_eV": -10.5, "upper_mark_eV": -9.5}, "Zn 3d": {"electrons_per_atom": 9.9, "centre_eV": -3.93, "lower_mark_eV": -5.1, "upper_mark_eV": -1.5}, "Si 3p": {"electrons_per_atom": 0.9, "centre_eV": -3.64, "lower_mark_eV": -5.3, "upper_mark_eV": -1.7}, "O 2p": {"electrons_per_atom": 5.3, "centre_eV": -2.18, "lower_mark_eV": -5.4, "upper_mark_eV": -0.3}}, "shares_within_0.3_eV_of_the_valence_band_top_percent": {"O 2p": 88, "Zn 3d": 9, "Ba 5d": 1, "the rest": 2}, "shares_within_0.3_eV_of_the_conduction_band_bottom_percent": {"O 2p": 7, "Ba 5d": 4, "the rest": 89}, "shares_of_the_highest_filled_state_percent": {"O 2p": 88, "Zn 3d": 9, "Ba 5d": 1, "the rest": 2}, "shares_of_the_lowest_empty_state_percent": {"O 2p": 5, "Ba 5d": 3, "the rest": 92}}, "structure": {"cell": {"a": 9.097, "c": 8.727}, "sites": [["Ba", "2a", 0, 0, 0], ["Ba", "2b", "1/3", "2/3", 0.0291], ["Ba", "2b", "1/3", "2/3", 0.5301], ["Zn", "6c", 0.0107, 0.3299, 0.2171], ["Si", "6c", 0.0119, 0.3399, 0.8185], ["O", "6c", 0.0657, 0.3486, 0.9979], ["O", "6c", 0.0882, 0.2344, 0.7297], ["O", "6c", 0.0957, 0.5349, 0.757], ["O", "6c", 0.1945, 0.7616, 0.3009]], "relaxed_in": "r²SCAN", "starting_structure": "a calculated one from the Materials Project"}, "ground_state": {"method": "r²SCAN", "program": "our DFT code", "energy_above_hull_meV_per_atom": 10, "magnetic_order": "none"}, "notes_on_the_results": {"notes": ["The highest energy at which Ba 5p holds most of the states is −10.18 eV, and the next band begins 3.75 eV above that.", "The rest of the states lies in shells that aren't named, such as most elements' outer s, or in no orbital, as between the atoms. At the conduction-band bottom it is so large that the named shells are a poor description. Most metals' empty p shells aren't projected on, so their neighbours' counts and shares take in part of that weight."]}, "run_times": {"this_property": ["Our DFT code, r²SCAN single point with density of states, 2 runs (42 atoms, 48 k-points, 7×7×7 k-mesh for the density of states): 80 s to 2.7 min each on 16 vCPUs.", "Of these, the runs added for the analysis of the shells (methods run: r²SCAN) used 21 vCPU-minutes.", "Of these, the runs added for the analysis of the band edges (methods run: r²SCAN) used 43 vCPU-minutes.", "A calculation may also rest on runs that weren't added for it."]}}